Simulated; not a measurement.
{"formula": "BaOs2Si2", "space_group": "Fddd", "property": "Mössbauer parameters", "of": {"nucleus": "189Os"}, "method": {"name": "r²SCAN", "program": "dft", "known_error": "These runs use's own PAW data, which differ from the ground state's."}, "notes": ["The parameters are for atoms at rest. Velocities are for the γ ray of 36.2 keV. The coupling is eQVzz, for the ground level's tabulated quadrupole moment Q of +860 mb (Stone, IAEA, INDC(NDS)-0833, 2021).", "The isomer shift is against a source of ¹⁸⁹Ir, from the density at the nucleus by a straight line that is fitted to the measured shifts of 5 sites. So few sites, none of them in an alloy, make the known error itself unsure, and three of them are complex ions, which we calculated in salts of our own choice. We haven't compared this nucleus's calculated couplings with measured ones.", "Spin–orbit coupling is left out, which can move the gradients at and beside Os. In our tests it moved some heavy elements' by next to nothing, and Bi's in Bi₂Se₃ by over half."], "structure": {"origin_choice": 2, "cell": {"a": 6.49, "b": 10.366, "c": 12.191}, "sites": [["Ba", "8a", 0.125, 0.125, 0.125], ["Os", "16g", 0.125, 0.125, 0.4994], ["Si", "16f", 0.125, 0.4489, 0.125]], "relaxed_in": "r²SCAN", "starting_structure": "a calculated one, made by putting other elements into a structure from the Materials Project or the Crystallography Open Database and relaxing it with the learned potential PET-OMat"}, "values": {"sites": {"Os": {"isomer_shift_mm_per_s": -0.23, "quadrupole_coupling_mm_per_s": 19.82, "Vzz_1e21_V_per_m2": 27.8, "asymmetry": 0.4, "Vzz_axis": "at 65° to its shortest bond (to Si)"}}}, "ground_state": {"method": "r²SCAN", "program": "dft", "energy_above_hull_meV_per_atom": 0, "magnetic_order": "none"}, "notes_on_the_results": {"notes": ["By Löwdin's projections in the DFT code, Os's d orbitals hold 7.30 electrons, and dxy + dx²−y² − (dxz + dyz)/2 − dz² is −0.30, with z along the axis of Vzz. These counts move charge from anions to cations, so they compare only between sites with like neighbours, and to about 0.03 electron. A positive imbalance makes Vzz more positive, but uneven p orbitals, which aren't counted, often outweigh it."]}, "run_times": {"this_property": ["r²SCAN single point with electric field gradients (10 atoms, 2,000 k-points): 85 s on 4 vCPUs (Intel Xeon).", "r²SCAN single point with electric field gradients on a coarser k-mesh as a check (10 atoms, 1,024 k-points): 41 s on 4 vCPUs (Intel Xeon).", "r²SCAN single point (10 atoms, 432 k-points): 43 s on 4 vCPUs (Intel Xeon).", "Together these used 11 vCPU-minutes."]}}